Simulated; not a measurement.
{"formula": "W3MoTe2Se6", "space_group": "P-6m2", "property": "band gap", "method": {"name": "HSE06, without phonons or spin–orbit coupling, but for the values that name the coupling", "program": "dft", "known_error": "In our tests on 27 semiconductors to which it gave under 1 eV, HSE06 missed the measured gap by 0.2 eV on average."}, "notes": ["The change that spin–orbit coupling makes to the gap is from HSE06 made self-consistent with it.", "In our tests on 16 gaps under 4 eV, HSE06 with the coupling was 0.2 eV narrower than measured on average, and it can be 1 eV narrower in an ionic crystal.", "The remaining notes are on the crystal's structure and ground state.", "The ground state's two gaps alone don't show whether spin–orbit coupling has inverted the bands."], "caution": "The crystal's structure or ground state is in some doubt; see the notes after the results.", "values": {"band_gap_eV": 0.88, "gap_type": "direct", "valence_top_at": "K", "conduction_bottom_at": "K", "least_direct_gap_eV": 0.88, "band_gap_with_spin_orbit_eV": 0.58, "least_direct_gap_with_spin_orbit_eV": 0.58}, "structure": {"cell": {"a": 3.357, "c": 26.837}, "sites": [["W", "1a", 0, 0, 0], ["W", "2h", "1/3", "2/3", 0.2573], ["Mo", "1b", 0, 0, 0.5], ["Te", "2h", "1/3", "2/3", 0.0698], ["Se", "2g", 0, 0, 0.196], ["Se", "2g", 0, 0, 0.3186], ["Se", "2h", "1/3", "2/3", 0.4389]], "relaxed_in": "r²SCAN+rVV10", "starting_structure": "a calculated one from the Alexandria database"}, "ground_state": {"method": "r²SCAN+rVV10", "program": "dft", "energy_above_hull_meV_per_atom": 45, "band_gap_eV": 0.61, "band_gap_with_spin_orbit_eV": 0.39, "magnetic_order": "none"}, "notes_on_the_results": {"notes": ["The remaining notes are on the crystal's structure and ground state.", "Another structure of this formula, one from the Materials Project in space group P-6m2 too but with its atoms arranged differently, lies 20 meV per atom below the crystal."]}, "run_times": {"this_property": ["HSE06 single point with band energies (12 atoms, 64 k-points, bands at 5 k-points): 44 s on 16 vCPUs (AMD EPYC).", "HSE06 single point (12 atoms, 64 k-points): 25 s on 16 vCPUs (AMD EPYC).", "HSE06+SOC single point with band energies (12 atoms, 64 k-points, bands at 1 k-point): 2.2 min on 32 vCPUs (AMD EPYC).", "Together these used 88 vCPU-minutes."]}}